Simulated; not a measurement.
{"material": "Ga0.75Sc0.25N with Al on 8.33% of the cation sites, stress-free", "series": ["Ga0.75Sc0.25N with 4 X on cation sites, in a cell of 48 formula units, stress-free: the element X changes", "Ga0.75Sc0.25N with n Al on cation sites, in a cell of 48 formula units, stress-free: the number n changes"], "method": "Plane-wave PAW DFT in our DFT code, with static nuclei, in a neutral periodic cell of 48 formula units, Ga32Sc12Al4N48. Structures were searched with the learned potential PET-MAD, which also proposed the steps, and relaxed on r²SCAN+rVV10's forces at the k-point (¼, ¼, ¼). Values in r²SCAN, PBEsol and LDA are each relaxed again in that functional, on its own lattice, and HSE06's are single points on the r²SCAN+rVV10 structures. Energies, gaps and charges are taken on four k-points that include Γ, after a search for lower electronic states, which also tries spin in the main method, and in the others if the gap is narrow. A gap is between the last filled and the first empty level there, a defect's included. The smooth cutoff is centred at 570 eV, or 510 eV in HSE06. The cell's size and c/a are free, and it keeps its hexagonal shape. The cations are in one fixed quasi-random arrangement. Coordinations are Hoppe's effective ones, with their weighted bond lengths. The dopants' and vacancies' sites aren't searched again in the reversed state, so it can differ in energy. Uniform reversal is a climbing elastic band on which the columns of atoms along c are held in step. The atoms are otherwise free. A barrier is its top over the starting state. That top wasn't tested for a second unstable direction, so a lower way may lie beside it. The polarisation is half the charge that a reversal moves along c, by Berry phases. Those phases, and the images' and the reversed state's energies, are at (¼, ¼, ¼). The steepest slope is the field along c at which the band's own path would run downhill throughout. Nothing is relaxed in a field, so it only estimates the intrinsic coercive field. Real films switch by nuclei and moving walls, at lower fields. The free path holds no atoms, and its barrier depends on the cell's size. It was searched with PET-MAD, on which its way between the saddles rests. The other methods have only the saddle that is highest in the main one.", "known_errors": ["The checks against measurements give mean differences, for r²SCAN+rVV10 unless another method is named. Our marks were set beforehand. A value's is in brackets, and changes between compositions or stresses have to be within 50% of their size, with 80% going the right way.", "The polarisation, against the remanent one of AlScN, AlBN, AlYN, AlGdN, GaScN and ZnMgO films: 7% off on 15 values (mark 10%); the changes are 37% off; 6 of 6 go the right way. This met our marks.", "The steepest slope of a uniform reversal's energy against its polarisation, in stress-free cells, against alloy films' coercive fields: 4.0 times as large on 9 values (mark 50%). This missed our marks. In clamped AlScN it's 6 times. Films switch by nuclei and moving walls.", "That slope's relative changes, against those of coercive fields: the changes are 39% off; 12 of 14 go the right way. This met our marks.", "Barriers have no measured values. Other dopants weren't checked, nor the effects of vacancies.", "VASP's r²SCAN+rVV10 differs by 1% on 6 barriers (of 228 meV per formula unit on average).", "In undoped crystals, on 24 barriers (of 409 meV per formula unit on average), the differences from the RPA are 3% for r²SCAN+rVV10, 4% for r²SCAN, 8% for PBEsol, 4% for LDA and 2% for HSE06.", "The free path is searched twice, the second time harder, and the lower sound one is kept. ", "Our DFT code warns that the Berry phases' mesh is coarse, but 2×2×4 k-points changed 7 polarisations by 0.2% at most.", "Another quasi-random arrangement of the dopants changed 12 uniform barriers by 4% on average, and 19 meV per formula unit at most."], "starting_state": {"r²SCAN+rVV10": {"a_A": 3.262, "c_A": 5.171, "c_over_a": 1.585, "mean_u": 0.3844, "least_and_most_buckling_of_a_column_A": [0.46, 0.66], "volume_per_cation_site_A3": 23.83, "by_element": {"Ga": {"coordination": 4.0, "bond_A": 1.955, "bader_charge_e": 1.65}, "Al": {"coordination": 4.0, "bond_A": 1.905, "bader_charge_e": 2.49}, "Sc": {"coordination": 4.0, "bond_A": 2.075, "bader_charge_e": 1.89}, "N": {"coordination": 3.9, "bond_A": 1.973, "bader_charge_e": -1.78}}}, "gap_eV": {"r²SCAN+rVV10": 2.98, "HSE06": 3.8}}, "uniform_reversal": {"by the layered hexagonal structure": {"motion": "Each buckled layer flattens, and buckles the other way.", "barrier_meV_per_formula_unit": {"r²SCAN+rVV10": 253.9, "r²SCAN": 264.7, "PBEsol": 231.8, "LDA": 234.3, "HSE06": 261.1}, "polarisation_uC_per_cm2": {"r²SCAN+rVV10": 121.0, "r²SCAN": 120.8, "PBEsol": 121.1, "LDA": 123.2}, "steepest_slope_as_a_field_there_and_back_MV_per_cm": {"r²SCAN+rVV10": [25.1, 25.2], "r²SCAN": [26.2, 26.3], "PBEsol": [23.0, 23.1], "LDA": [23.4, 23.6]}, "reversed_state's_energy_meV_per_formula_unit": {"r²SCAN+rVV10": 0.5, "r²SCAN": 0.3, "PBEsol": 0.1, "LDA": 0.3}, "r²SCAN+rVV10": {"anions'_mean_travel_against_the_cations_A": 1.199, "effective_charge_of_an_anion_over_that_travel_e": -3.0, "images": {"charge_switched_uC_per_cm2": [0.0, 6.8, 16.7, 30.6, 51.7, 82.0, 121.2, 160.0, 190.7, 211.6, 225.5, 235.3, 242.0], "energy_meV_per_formula_unit": [0.0, 11.3, 44.7, 96.5, 161.9, 225.1, 253.8, 225.6, 162.1, 96.9, 45.2, 11.8, 0.5], "largest_force_left_eV_per_A": 0.04}}, "top": {"r²SCAN+rVV10": {"a_A": 3.412, "c_A": 4.533, "c_over_a": 1.329, "mean_u": 0.5004, "least_and_most_buckling_of_a_column_A": [-0.01, 0.0], "volume_per_cation_site_A3": 22.85, "by_element": {"Ga": {"coordination": 4.0, "bond_A": 1.987, "bader_charge_e": 1.68}, "Al": {"coordination": 4.2, "bond_A": 1.955, "bader_charge_e": 2.51}, "Sc": {"coordination": 4.7, "bond_A": 2.119, "bader_charge_e": 1.9}, "N": {"coordination": 4.1, "bond_A": 2.014, "bader_charge_e": -1.81}}}, "gap_eV": {"r²SCAN+rVV10": 2.13, "HSE06": 2.9}}}}, "lowest_free_path_found": {"search": "PET-MAD relaxed 10 paths, towards 1 reversed state. The one that was kept, by its r²SCAN+rVV10 top, began as the route by the layered hexagonal structure, taken by single columns. It has 21 high summits in PET-MAD, of which r²SCAN+rVV10 refined 1.", "barrier_meV_per_formula_unit": {"r²SCAN+rVV10": 91.8, "r²SCAN": 87.4, "PBEsol": 85.7, "LDA": 91.1, "HSE06": 85.0}, "r²SCAN+rVV10": {"barrier_eV_per_cell": 4.41, "barrier_over_the_lowest_uniform_one": 0.36, "columns_at_the_top": {"under a fifth of the way": 14, "on their way": 1, "over four fifths of the way": 9}}, "top": {"r²SCAN+rVV10": {"a_A": 3.278, "c_A": 5.217, "c_over_a": 1.592, "mean_u": 0.4772, "least_and_most_buckling_of_a_column_A": [-0.67, 0.67], "volume_per_cation_site_A3": 24.27, "by_element": {"Ga": {"coordination": 3.9, "bond_A": 1.949, "bader_charge_e": 1.65}, "Al": {"coordination": 4.0, "bond_A": 1.903, "bader_charge_e": 2.49}, "Sc": {"coordination": 4.0, "bond_A": 2.075, "bader_charge_e": 1.9}, "N": {"coordination": 3.8, "bond_A": 1.969, "bader_charge_e": -1.78}}}, "gap_eV": {"r²SCAN+rVV10": 2.6, "HSE06": 3.4}}}, "changes": {"from": "GaN with Sc on 25% of the cation sites, stress-free", "the barrier to uniform reversal by the layered hexagonal structure, in meV per formula unit": {"r²SCAN+rVV10": -14.3, "r²SCAN": -14.1, "PBEsol": -16.5, "LDA": -17.8, "HSE06": -15.0, "methods_agree_on_the_sign": "yes"}, "the barrier on the lowest free path found, in meV per formula unit": {"r²SCAN+rVV10": -3.6, "r²SCAN": -3.3, "PBEsol": -3.0, "LDA": -3.3, "HSE06": -3.1, "methods_agree_on_the_sign": "yes"}, "the polarisation that reverses by the layered hexagonal structure, in μC/cm²": {"r²SCAN+rVV10": -0.4, "r²SCAN": -0.3, "PBEsol": -0.4, "LDA": -0.5, "methods_agree_on_the_sign": "too close to tell"}}, "r²SCAN+rVV10_structure_at_the_top_by_the_layered_hexagonal_structure": {"cell_A": [[10.235, 0.0, 0.0], [0.0, 11.818, 0.0], [0.0, 0.0, 9.066]], "fractional_positions": {"Ga": "0.9964 0.0052 0.9700; 0.1597 0.2537 0.9650; 0.9999 0.1648 0.2232; 0.1649 0.4139 0.2206; 0.9956 0.0001 0.4720; 0.1584 0.2509 0.4764; 0.9934 0.1696 0.7193; 0.9979 0.4985 0.9723; 0.1610 0.9188 0.2202; 0.9963 0.5001 0.4697; 0.1609 0.7509 0.4697; 0.9953 0.6642 0.7196; 0.1595 0.9180 0.7208; 0.3290 0.1706 0.2208; 0.4997 0.4123 0.2213; 0.5057 0.2477 0.4746; 0.3325 0.4977 0.9665; 0.5046 0.7442 0.9693; 0.5017 0.9201 0.2194; 0.5051 0.7508 0.4721; 0.5048 0.9152 0.7225; 0.8368 0.2531 0.9709; 0.6699 0.1622 0.2202; 0.6713 0.9981 0.4722; 0.8319 0.2489 0.4727; 0.6737 0.1654 0.7250; 0.8349 0.7469 0.9752; 0.8386 0.9163 0.2223; 0.6714 0.4990 0.4719; 0.8367 0.7502 0.4667; 0.6763 0.6685 0.7207; 0.8370 0.9149 0.7198", "Al": "0.1562 0.4188 0.7191; 0.0024 0.6680 0.2228; 0.8369 0.4193 0.7230; 0.6697 0.5027 0.9696", "Sc": "0.1568 0.7515 0.9702; 0.3299 0.9991 0.9712; 0.5041 0.2531 0.9755; 0.3333 0.9976 0.4696; 0.3276 0.1719 0.7197; 0.5076 0.4193 0.7207; 0.3328 0.6675 0.2204; 0.3289 0.4930 0.4701; 0.3334 0.6687 0.7188; 0.6736 0.9949 0.9706; 0.8357 0.4138 0.2210; 0.6693 0.6687 0.2223", "N": "0.9995 0.0025 0.2219; 0.1627 0.2501 0.2216; 0.9970 0.1645 0.4722; 0.1520 0.4124 0.4789; 0.9970 0.0041 0.7203; 0.1502 0.2589 0.7204; 0.9973 0.1695 0.9706; 0.1643 0.4189 0.9616; 0.0099 0.5063 0.2213; 0.1579 0.7549 0.2172; 0.0001 0.6642 0.4612; 0.1553 0.9132 0.4705; 0.9966 0.5009 0.7212; 0.1542 0.7531 0.7229; 0.9895 0.6589 0.9818; 0.1543 0.9238 0.9707; 0.3319 0.0029 0.2222; 0.5006 0.2460 0.2229; 0.3314 0.1764 0.4741; 0.5123 0.4126 0.4746; 0.3321 0.9929 0.7199; 0.5110 0.2450 0.7266; 0.3233 0.1742 0.9671; 0.5041 0.4278 0.9666; 0.3326 0.4881 0.2237; 0.5003 0.7600 0.2237; 0.3317 0.6729 0.4704; 0.5106 0.9139 0.4730; 0.3208 0.4931 0.7133; 0.5138 0.7511 0.7182; 0.3376 0.6627 0.9694; 0.5006 0.9054 0.9694; 0.6696 0.9976 0.2219; 0.8344 0.2412 0.2267; 0.6681 0.1630 0.4706; 0.8329 0.4165 0.4768; 0.6717 0.9995 0.7214; 0.8320 0.2562 0.7174; 0.6799 0.1689 0.9747; 0.8321 0.4172 0.9675; 0.6590 0.4942 0.2099; 0.8461 0.7534 0.2261; 0.6701 0.6634 0.4708; 0.8341 0.9155 0.4713; 0.6835 0.5061 0.7320; 0.8375 0.7512 0.7163; 0.6709 0.6646 0.9729; 0.8449 0.9085 0.9712"}}, "run_times": ["one route's r²SCAN+rVV10 relaxations and elastic bands in our DFT code, with starts and steps from PET-MAD (96 atoms): 568 s on 8 vCPUs (AMD EPYC).", "a search for paths with PET-MAD, and its r²SCAN+rVV10 saddles in our DFT code, 2 runs (96 atoms): 2,158 to 3,277 s each on 16 vCPUs (AMD EPYC).", "r²SCAN+rVV10 single points in our DFT code, with a search for lower electronic states and Bader charges (96 atoms): 2,520 s on 8 vCPUs (Intel Xeon).", "the phases, bands and saddle relaxed again in r²SCAN, in our DFT code, with steps from PET-MAD (96 atoms): 1,636 s on 8 vCPUs (Intel Xeon).", "r²SCAN single points in our DFT code, with a search for lower electronic states (96 atoms): 792 s on 8 vCPUs (Intel Xeon).", "the phases, bands and saddle relaxed again in PBEsol, in our DFT code, with steps from PET-MAD (96 atoms): 712 s on 8 vCPUs (Intel Xeon).", "PBEsol single points in our DFT code, with a search for lower electronic states (96 atoms): 114 s on 8 vCPUs (Intel Xeon).", "the phases, bands and saddle relaxed again in LDA, in our DFT code, with steps from PET-MAD (96 atoms): 808 s on 8 vCPUs (Intel Xeon).", "LDA single points in our DFT code, with a search for lower electronic states (96 atoms): 181 s on 8 vCPUs (Intel Xeon).", "HSE06 single points in our DFT code, with a search for lower electronic states (96 atoms): 2,250 s on 16 vCPUs (Intel Xeon).", "r²SCAN+rVV10 single points in our DFT code, with a search for lower electronic states and Berry phases (96 atoms): 1,411 s on 16 vCPUs (Intel Xeon).", "r²SCAN single points in our DFT code, with a search for lower electronic states and Berry phases (96 atoms): 1,030 s on 8 vCPUs (Intel Xeon).", "PBEsol single points in our DFT code, with a search for lower electronic states and Berry phases (96 atoms): 291 s on 8 vCPUs (Intel Xeon).", "LDA single points in our DFT code, with a search for lower electronic states and Berry phases (96 atoms): 116 s on 8 vCPUs (AMD EPYC)."]}